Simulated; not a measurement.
{"formula": "VGaAsO", "space_group": "P4/nmm", "property": "plasma frequency and Fermi velocity", "method": {"name": "r²SCAN", "program": "The DFT code and BoltzTraP2 26.3.1", "known_error": "In our tests on 28 metals, its plasma frequencies missed the measured ones by 13% in the median and were mostly too high, most of all in the magnets Fe and FeSn, at 1.7 and 2.6 times the measured."}, "notes": ["BoltzTraP2 interpolated the bands from 5995 irreducible k-points. The sums over the Fermi surface are at 300 K, without spin–orbit coupling, averaged over magnetic domains. The plasma frequency is Drude's, unscreened. All electrons are taken to have one mean free path λ, which isn't calculated. Correlations that make electrons heavier are left out.", "These are the figures of the magnetic order that is given, and can change much with that order.", "The remaining notes are on the crystal's structure and ground state.", "r²SCAN can give a metal moments that are too large, or that the real one lacks, and can choose the wrong order."], "caution": "The crystal's structure or ground state is in some doubt; see the notes after the results.", "values": {"plasma_frequency_eV": 3.53, "rms_fermi_velocity_1e5_m_per_s": 6.09, "resistivity_times_mean_free_path_1e-16_ohm_m2": 29.8, "lowest_plasma_frequency_eV": 0.75, "highest_plasma_frequency_eV": 4.3, "resistivity_times_mean_free_path_along_best_axis_1e-16_ohm_m2": 20.6, "resistivity_times_mean_free_path_along_worst_axis_1e-16_ohm_m2": 286}, "structure": {"origin_choice": 2, "cell": {"a": 4.105, "c": 8.451}, "sites": [["V", "2c", 0.25, 0.25, 0.5255], ["Ga", "2a", 0.75, 0.25, 0], ["As", "2c", 0.25, 0.25, 0.8294], ["O", "2b", 0.75, 0.25, 0.5]], "relaxed_in": "r²SCAN", "starting_structure": "a calculated one from the Open Quantum Materials Database"}, "ground_state": {"method": "r²SCAN", "program": "dft", "energy_above_hull_meV_per_atom": 341, "magnetic_order": "antiferromagnetic"}, "notes_on_the_results": {"notes": ["The plasma frequency is 4.30 eV in the ab plane and 0.75 along c, with a root mean square of 3.53. On their own k-mesh, these sums have 0.23 states per eV and atom at the Fermi level.", "The resistivity times λ is 20.6 × 10⁻¹⁶ Ω m² in the ab plane and 286 along c, with a harmonic mean of 29.8.", "The remaining notes are on the crystal's structure and ground state.", "The crystal's relaxation moved far from the starting structure.", "In its magnetic order, a distortion strains the crystal by up to 0.4%, which is averaged out in the structure that is given."]}, "run_times": {"this_property": ["r²SCAN single point with band energies, 19 runs (16 atoms, 288 k-points, spin-polarised): from 23 s (bands at 60 k-points) to 98 s (bands at 857 k-points) on 16 vCPUs (AMD EPYC), summing to 20 min.", "BoltzTraP2, band interpolation and Boltzmann transport, 5 runs (16 atoms, 12 bands): from 7 s (60 irreducible k-points) to 39 s (2,208 irreducible k-points) on 4 vCPUs (AMD EPYC), summing to 73 s.", "BoltzTraP2, band interpolation and Boltzmann transport (16 atoms, 12 bands, 5,995 irreducible k-points): 2.1 min on 32 vCPUs (Intel Xeon).", "Together these used 6.6 vCPU-hours."]}}